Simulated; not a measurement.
{"formula": "KLi2CeBr6", "space_group": "R3", "property": "refractive index and optical absorption", "method": {"name": "r²SCAN+U by independent particles, moved to HSE06's gap, without excitons, local fields, phonons or spin–orbit coupling", "program": "dft", "known_error": "We have no test on magnets, and in our tests on 54 other crystals with direct gaps over 1.2 eV, it missed the refractive index measured below the gap by 3% on average."}, "notes": ["Spin–orbit coupling, which is left out, splits a partly filled f shell, and may change the gap and this spectrum markedly.", "The onsets share the error of HSE06's gap. We have no test on such magnets, and in our tests on 44 magnetic insulators of 3d metals HSE06 missed the measured gap by 0.7 eV on average.", "Coordinates of k are in the reciprocal axes of the conventional cell.", "The remaining notes are on the crystal's structure and ground state.", "In our tests on UO₂, CeO₂ and CeF₃, the gap in r²SCAN+U was about 1 to 3 eV too narrow (against the measured gaps in Chen and Kaltsoyannis, J. Phys. Chem. C 126, 11426, 2022; Lukens et al., Chemical Science, 2023; and Itoh et al., Journal of Luminescence, 2009).", "r²SCAN+U can choose the wrong magnetic order, or give one to a crystal that really has none."], "caution": "Some of these results are doubtful; see the notes after them.", "values": {"refractive_index_at_long_wavelengths": 1.67, "electronic_permittivity": 2.8, "refractive_index_at_589_nm": 1.69, "refractive_index_at_589_nm_by_polarisation": {"across c": 1.7, "along c": 1.69}, "birefringence_at_long_wavelengths": 0.008, "birefringence_at_589_nm": 0.009, "abbe_number": 50, "onset_of_direct_absorption_at_1_per_μm_eV": 6.06, "onset_above_band_gap_eV": 1.23, "onset_of_direct_absorption_at_10_per_μm_eV": 6.96, "direct_absorption_at_589_nm_per_μm": 0, "efficiency_of_an_ideal_solar_cell_0.5_μm_thick_by_direct_absorption_percent": 0.0}, "structure": {"cell": {"a": 7.338, "c": 19.649}, "sites": [["K", "3a", 0, 0, 0], ["Li", "3a", 0, 0, 0.2108], ["Li", "3a", 0, 0, 0.7172], ["Ce", "3a", 0, 0, 0.5184], ["Br", "9b", 0.0003, 0.3628, 0.4548], ["Br", "9b", 0.0827, 0.7437, 0.2848]], "relaxed_in": "r²SCAN+U (U = 1 eV on Ce)", "starting_structure": "a calculated one from the Alexandria database"}, "ground_state": {"method": "r²SCAN+U", "program": "dft", "energy_above_hull_meV_per_atom": 45, "magnetic_order": "ferromagnetic", "kind_of_order_is_decided_in_this_method": false}, "notes_on_the_results": {"notes": ["Every transition is moved up by 2.70 eV, which makes the least direct gap 4.84 eV, as in HSE06. That is also its band gap.", "The transition across r²SCAN+U's least direct gap, at a point near k = (0.5, −0.33, 0.67), is forbidden or nearly so: its Kane energy 2|p|²/m is under 0.01 eV. No transition at that point up to 3.0 eV higher has a mean Kane energy of 1 eV.", "Direct absorption that is under 1 per μm, but can still matter in a thick piece, begins at the least direct gap of 4.84 eV.", "The polarisations' onsets lie close together: their spread, from where one reaches 1 per μm to where all do, is 0.01 eV.", "Up to 12 eV, the mean ε₂, smoothed by 0.1 eV, has peaks of 0.45 at 6.5 eV, 0.71 at 7.1 eV, 2.9 at 8.2 eV and 4.8 at 9.9 eV.", "The shift exceeds the gap that it corrects, so the strength of the absorption near the edge is uncertain. Where that absorption is strong, the index is uncertain too, even at long wavelengths. In a magnet one shift for all transitions is crude, and those within an ion's own shell, which colour many such crystals, are missing. r²SCAN+U misplaces the f levels of Ce, so the transitions from or to them are unreliable.", "The remaining notes are on the crystal's structure and ground state.", "The magnetic order is undecided, since the lowest states are too close to rank with confidence. The spins lie 7.3 Å or more apart and hardly couple, so they would be paramagnetic at all but the lowest temperatures."]}, "run_times": {"this_property": ["HSE06 single point with band energies (10 atoms, 3×3×3 k-mesh, bands at 6 k-points, spin-polarised): 2.6 min on 16 vCPUs (Intel Xeon).", "r²SCAN+U single point with independent-particle optics, 2 runs (10 atoms, 128 k-points, spin-polarised): 55 s (1 k-point for the optics, 32 empty bands) and 2.1 min (66 empty bands, k·p interpolation between the k-points) on 16 vCPUs.", "Together these used 90 vCPU-minutes."]}}